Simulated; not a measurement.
{"formula": "CoAl6", "space_group": "Cmcm", "property": "plasma frequency and Fermi velocity", "method": {"name": "r²SCAN", "program": "The DFT code and BoltzTraP2 26.3.1", "known_error": "In our tests on 28 metals, its plasma frequencies missed the measured ones by 13% in the median and were mostly too high, most of all in the magnets Fe and FeSn, at 1.7 and 2.6 times the measured."}, "notes": ["BoltzTraP2 interpolated the bands from 3248 irreducible k-points. The sums over the Fermi surface are at 300 K, without spin–orbit coupling. The plasma frequency is Drude's, unscreened. All electrons are taken to have one mean free path λ, which isn't calculated. Correlations that make electrons heavier are left out.", "The remaining notes are on the crystal's structure and ground state.", "r²SCAN puts the magnetic metals Cr, Fe and Co too low in energy beside many of their compounds, so one that has been made can seem unstable, most of all where that element is among its competing phases."], "values": {"plasma_frequency_eV": 4.79, "rms_fermi_velocity_1e5_m_per_s": 5.51, "resistivity_times_mean_free_path_1e-16_ohm_m2": 12.9, "lowest_plasma_frequency_eV": 4.51, "highest_plasma_frequency_eV": 5.27, "resistivity_times_mean_free_path_along_best_axis_1e-16_ohm_m2": 10.9, "resistivity_times_mean_free_path_along_worst_axis_1e-16_ohm_m2": 14.4}, "structure": {"cell": {"a": 7.394, "b": 6.383, "c": 8.694}, "sites": [["Co", "4c", 0, 0.0365, 0.25], ["Al", "8e", 0.1792, 0, 0], ["Al", "8f", 0, 0.3538, 0.0997], ["Al", "8g", 0.1814, 0.7055, 0.25]], "relaxed_in": "r²SCAN", "starting_structure": "a calculated one from the Alexandria database"}, "ground_state": {"method": "r²SCAN", "program": "dft", "energy_above_hull_meV_per_atom": 59, "magnetic_order": "none"}, "notes_on_the_results": {"notes": ["The plasma frequency is 5.27 eV along c, 4.55 along a and 4.51 along b, with a root mean square of 4.79. On their own k-mesh, these sums have 0.42 states per eV and atom at the Fermi level.", "The resistivity times λ is 10.9 × 10⁻¹⁶ Ω m² along c, 14.0 along a and 14.4 along b, with a harmonic mean of 12.9."]}, "run_times": {"this_property": ["r²SCAN single point with band energies, 10 runs (14 atoms, 216 k-points): from 9 s (bands at 80 k-points) to 33 s (bands at 1,624 k-points) on 16 vCPUs (AMD EPYC), summing to 2.8 min.", "BoltzTraP2, band interpolation and Boltzmann transport, 4 runs (14 atoms): from 5 s (6 bands, 80 irreducible k-points) to 13 s (7 bands, 1,210 irreducible k-points) on 4 vCPUs (Intel Xeon), summing to 33 s.", "BoltzTraP2, band interpolation and Boltzmann transport (14 atoms, 7 bands, 3,248 irreducible k-points): 40 s on 32 vCPUs (AMD EPYC).", "Together these used 68 vCPU-minutes."]}}